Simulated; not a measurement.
{"formula": "BaZnGa2Si", "space_group": "Imm2", "property": "surface energy and work function", "of": {"face": "(1 0 1)", "terminations": ["Zn, with Ga at 0.54 Å beneath it as cut", "Ba, with Ga at 1.04 Å beneath it as cut"]}, "method": {"name": "r²SCAN on a slab", "program": "dft", "known_error": "In our r²SCAN tests, work functions were 0.2 eV too low on average and up to 0.7 (37 faces of 16 crystals), and five elements' mean surface energies within 21% of measurement; compounds' are untested."}, "notes": ["The surface stress is rough: in our test on one face of a metal, it went from 0.8 to 1.9 N/m with the mesh and the thickness.", "The slab's two sides differ, so its energy and stress are their means, and any pair of numbers is in the order of the terminations.", "The slab is bare and stoichiometric. A learned potential (PET-OMat) chose its cut and starting positions, from which r²SCAN relaxed it, with its middle held. A reconstruction may have been missed, and no other thickness was tried."], "structure": {"cell": {"a": 4.535, "b": 4.535, "c": 10.406}, "sites": [["Ba", "2a", 0, 0, 0], ["Zn", "2b", 0, 0.5, 0.2496], ["Ga", "2a", 0, 0, 0.3786], ["Ga", "2b", 0, 0.5, 0.75], ["Si", "2a", 0, 0, 0.6219]], "relaxed_in": "r²SCAN", "starting_structure": "a calculated one from the Alexandria database", "slab": {"atoms": 20, "thickness_A": 16.6, "surface_cell": {"a": 4.54, "b": 6.11, "gamma": 111.8}}}, "values": {"mean_surface_energy_J_per_m2": 0.86, "work_function_eV": [4.33, 1.91], "mean_tensile_surface_stress_averaged_over_directions_N_per_m": 1.4, "outer_atoms_move_out_from_slab_middle_A": [{"Zn": -0.16}, {"Ba": -0.08}]}, "ground_state": {"method": "r²SCAN", "program": "dft", "energy_above_hull_meV_per_atom": 28, "magnetic_order": "none"}, "notes_on_the_results": {"notes": ["The cut breaks 11.7 Ba–Ga (3.45 Å), 11.7 Ba–Zn (3.45 Å), 7.8 Ba–Si (3.45 Å), 3.9 Ga–Ga (2.63 Å) and 3.9 Zn–Si (2.63 Å) bonds per nm², besides 7.8 Zn–Ga (3.21 Å) contacts, for the two new faces together.", "Another cut of this face gives 0.83 J/m², as the mean of its two sides."]}, "run_times": {"this_property": ["The learned potential PET-OMat, first guess at the structure, which DFT may not use (5 atoms): 13 s on 4 vCPUs (AMD EPYC).", "The learned potential PET-OMat, screening and relaxations of candidate slabs, 3 runs (at most 112 atoms): from 43 s (1 face) to 1.9 min (12 faces) on 16 vCPUs, summing to 3.6 min.", "r²SCAN relaxation in a fixed cell, 5 runs (cell with vacuum): from 38 s (20 atoms, 64 k-points, 5 steps) to 2.0 min (30 atoms, 36 k-points, 6 steps) on 16 vCPUs (Intel Xeon), summing to 8.1 min.", "r²SCAN single point, 9 runs: from 40 s (20 atoms, 144 k-points, cell with vacuum) to 2.6 min (30 atoms, 81 k-points, cell with vacuum) on 16 vCPUs (Intel Xeon), summing to 12 min.", "r²SCAN single point (5 atoms, 1,944 k-points): 2.7 min on 4 vCPUs (Intel Xeon).", "Together these used 6.6 vCPU-hours.", "These runs were for 5 cuts of its faces together."]}}